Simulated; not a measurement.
{"formula": "Mg6RuGa2", "space_group": "P-62m", "property": "relaxed structure and formation energy", "method": {"name": "r²SCAN", "program": "dft", "known_error": "On alloys and other crystals with few anions or none in our tests, it missed measured formation enthalpies by 0.05 eV per atom and volumes by 1.5% on average. Its competing phases and elements may have used any of our builds. Put on one zero, their energies agreed within 0.13 meV per atom in nine of ten, but about one magnetic run in fifty ended in another state."}, "notes": ["A learned potential took the relaxation's first steps, and DFT finished it. No distortion of lower symmetry was looked for, except any that an order of spins or orbitals brings, so the crystal may be unstable against one.", "The hull is built from a list of measured and predicted phases of these elements, in the same method. Most of those were relaxed by a learned potential and then loosely by DFT, which in a few left the potential's cell as it was.", "In our tests the cohesive energies of 22 transition metals missed by 0.4 eV per atom on average, and a compound carries its elements' errors in proportion.", "The states at the Fermi level are averaged over about 0.1 eV.", "A label such as Mg1 counts that element's sites, in the structure's order.", "The formation energy is relative to hcp Mg, hcp Ru and α-Ga.", "Our list of phases has no other structure of this formula, so none was compared.", "The calculation leaves out spin–orbit coupling, which is strong on Ru, and can change or remove the moments, and with them the order and any gap.", "r²SCAN can give a metal moments that are too large, or that the real one lacks, and can choose the wrong order."], "values": {"formation_energy_eV_per_atom": -0.105, "energy_above_hull_meV_per_atom": 61, "cohesive_energy_eV_per_atom": 2.58, "band_gap_eV": 0.0, "states_at_fermi_level_per_eV_per_atom": 0.28, "unenhanced_sommerfeld_coefficient_mJ_per_K2_per_mol_of_atoms": 0.66, "density_g_per_cm3": 3.83, "volume_Å3_per_atom": 18.64, "magnetic_order": "ferromagnetic", "kind_of_order_is_decided_in_this_method": true, "net_moment_μB_per_formula_unit": 0.9, "dimensions_of_bonding": 3, "is_polar": false, "nearest_neighbours_Å": {"Mg–Ru": 2.72, "Mg–Ga": 2.87}, "neighbours": {"Mg1": "1 Ru at 2.88 Å, 4 Ga at 2.97 Å and 8 Mg (4 at 3.04, 2 at 3.07 and 2 at 3.21 Å)", "Mg2": "2 Ru at 2.72 Å, 2 Ga at 2.87 Å and 8 Mg (4 at 3.04, 2 at 3.07 and 2 at 3.21 Å) [anticuboctahedron]", "Ru": "9 Mg (6 at 2.72 and 3 at 2.88 Å) and 2 Ru at 3.07 Å", "Ga": "9 Mg (3 at 2.87 and 6 at 2.97 Å) and 2 Ga at 3.07 Å"}, "lowest_mixture_of_other_formulas": [{"formula": "Mg", "share_of_atoms": 0.556}, {"formula": "MgRuGa2", "space_group": "P2_1/c", "share_of_atoms": 0.444, "formation_energy_eV_per_atom": -0.373, "structure_is_by_analogy": true}], "energy_above_that_mixture_meV_per_atom": 61}, "structure": {"cell": {"a": 7.94, "c": 3.072}, "sites": [["Mg", "3f", 0.3633, 0, 0], ["Mg", "3g", 0.7178, 0, 0.5], ["Ru", "1a", 0, 0, 0], ["Ga", "2d", "1/3", "2/3", 0.5]], "relaxed_in": "r²SCAN", "before_relaxation": {"source": "a calculated one from the Alexandria database", "space_group": "P-62m", "cell": {"a": 7.999, "c": 3.12}, "sites": [["Mg", "3f", 0.362, 0, 0], ["Mg", "3g", 0.725, 0, 0.5], ["Ru", "1a", 0, 0, 0], ["Ga", "2d", "1/3", "2/3", 0.5]]}}, "run_times": {"relaxation_and_ground_state": ["The learned potential PET-MAD, first guess at the structure, which DFT may not use (9 atoms): 11 s on 4 vCPUs (Intel Xeon).", "r²SCAN single point, 7 runs (9 atoms): from 8 s (300 k-points, spin-polarised, light settings) to 47 s (768 k-points, spin-polarised) on 4 vCPUs (AMD EPYC), summing to 2.8 min.", "r²SCAN single point, 6 runs (spin-polarised): from 16 s (18 atoms, 150 k-points, light settings) to 72 s (36 atoms, 144 k-points, light settings) on 16 vCPUs (AMD EPYC), summing to 3.0 min.", "r²SCAN relaxation (9 atoms, 300 k-points, spin-polarised, 7 steps): 22 s on 16 vCPUs (AMD EPYC).", "r²SCAN single point with band energies (9 atoms, 768 k-points, bands at 152 k-points, spin-polarised): 25 s on 16 vCPUs (AMD EPYC).", "Together these used 72 vCPU-minutes."]}}